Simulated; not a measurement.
{"material": "amorphous Mg₀.₆Hf₀.₄O₁.₄ on monolayer WS₂", "family": "amorphous insulators on monolayer channels", "design": {"channel": "WS2", "host": "Mg", "guest": "Hf", "share": 0.4, "nitrogen": 0}, "what": "one periodic stack of amorphous Mg₀.₆Hf₀.₄O₁.₄ and monolayer WS₂, with two interfaces", "formula": "Hf21Mg31W12H8O77S24", "method": "A stack is periodic, with one perfect trigonal prismatic sheet of 12 formula units between the two faces of a film of the insulator. The film was melted and quenched alone by the learned potential PET-MAD, with every mass set to 25 u, and four hydrogens on each face, which extra anions balance (two H₂O in an oxide). Restraints kept it within 21 Å, the anions apart, and each hydrogen on an anion near its face. That potential, with D3's dispersion, laid the sheet on the film and set the stack's height. Then r²SCAN+rVV10 relaxed its atoms for up to about eight steps at Γ, and r²SCAN at one other k-point lined up the sheet and the film's middle by the potentials at their atoms. The insulator's edges are medians over 6 cells of the glass alone, which PET-MAD quenched and r²SCAN relaxed. They are from PBE0 with 1/ε∞ of exact exchange, in one snapshot of PET-MAD's zero-point and 300 K vibrations. The sheet is cut from the 2H crystal, as r²SCAN+rVV10 relaxes that. Its edges are the free sheet's in HSE06, each moved as spin–orbit coupling moves r²SCAN's. The code is our DFT code, but for the crystal, the spin–orbit shifts and the glass's ε∞, which are VASP's.", "check_against_measurements": {"summary": "This method failed its check, against 20 barriers for holes by photoemission on MoS₂ and WS₂ of one or more layers. A change of insulator was 1.31 eV off (root mean square), where 0.5 was allowed and predicting no change gives 1.28. The values were 1.0 eV off, and the worst, one each of TiO₂ and ZnO, 2.5 eV. Three changes of channel on silica were 0.95 eV off, against 0.57. Six conduction edges by internal photoemission were from 0.4 eV too low to 1.4 eV too high. These figures are from before hydrogen was tethered to the anions in the melt. The channel's gap, which the barrier for electrons subtracts, is unchecked, as are the density, the permittivity and the bonds.", "properties": {}}, "caveats": ["The barriers rest on the dipoles of the film's faces, which the potential and the assumed amount of hydrogen set, and the standard errors leave that out. The potential feels no long-range field, and nothing keeps a film unpolarised. So a stack's barriers are for the film's middle, between faces whose own can differ by 2 eV. An insulator that is grown on a sheet may meet it quite differently, and its screening of the sheet's gap isn't included.", "A stack has a gap if r²SCAN gives it over 0.3 eV at its one k-point. The others are averaged in, and the mean is unsound if they are the majority.", "By our own rule, a cell is partly crystallised if its cations' strongest Bragg peak is over half a perfect crystal's. Glassy ones have 0.15 to 0.4 of it, and some lie between.", "The hybrid's gaps of these glasses can miss those of real films by about 2 eV either way. Silica's is 9.9 eV against a measured 8.9 (Afanas'ev and Stesmans, 2000).", "The quick quench leaves defects in some films, such as molecules of water, or silicon with under four anions."], "this_stack": {"electron_barrier_ev": 2.72, "hole_barrier_ev": 1.401, "r2scan_gap_at_one_k_point_ev": 1.677}, "mean_of_all_stacks": {"electron_barrier_ev": 2.635, "hole_barrier_ev": 1.485, "percent_with_a_gap": 100.0}, "partly_crystallised": false, "strongest_bragg_peak_of_the_cations": 0.224, "closest_pair_across_without_hydrogen": {"atoms": "S–O", "angstrom": 3.04}, "hydrogens_on_no_anion": 0, "oxygens_with_two_or_more_hydrogens": 1, "quench_ps": 15.3, "structure_from_learned_potential": {"lattice_angstrom": [[10.97, 0.0, 0.0], [-5.485, 9.5, 0.0], [0.0, 0.0, 24.219]], "sites_fractional": [["W", 0.173, 0.6628, 0.0605], ["S", 0.8388, 0.329, 0.9969], ["S", 0.839, 0.3305, 0.1256], ["W", 0.3391, 0.9956, 0.0612], ["S", 0.0056, 0.6619, 0.9959], ["S", 0.0072, 0.6649, 0.1241], ["W", 0.1725, 0.1613, 0.0611], ["S", 0.8385, 0.8281, 0.9957], ["S", 0.839, 0.8287, 0.1244], ["W", 0.3385, 0.4954, 0.0617], ["S", 0.0066, 0.1633, 0.9963], ["S", 0.0051, 0.1594, 0.1252], ["W", 0.5051, 0.8284, 0.0612], ["S", 0.1721, 0.4944, 0.9968], ["S", 0.1708, 0.4959, 0.1258], ["W", 0.5061, 0.3288, 0.062], ["S", 0.1735, 0.9964, 0.996], ["S", 0.1718, 0.995, 0.1255], ["W", 0.6716, 0.6622, 0.061], ["S", 0.3399, 0.3292, 0.9976], ["S", 0.3386, 0.3287, 0.1261], ["W", 0.8394, 0.995, 0.06], ["S", 0.5047, 0.6619, 0.997], ["S", 0.5054, 0.6623, 0.1257], ["W", 0.672, 0.1623, 0.0615], ["S", 0.3398, 0.8295, 0.9964], ["S", 0.3391, 0.829, 0.1257], ["W", 0.8393, 0.4966, 0.0611], ["S", 0.5063, 0.1628, 0.997], ["S", 0.5055, 0.1619, 0.1261], ["W", 0.0065, 0.83, 0.06], ["S", 0.672, 0.4956, 0.9976], ["S", 0.6732, 0.4967, 0.1258], ["W", 0.0054, 0.3284, 0.0615], ["S", 0.6715, 0.9958, 0.9965], ["S", 0.6742, 0.9953, 0.1245], ["Mg", 0.8206, 0.5674, 0.4757], ["Mg", 0.3828, 0.9501, 0.6284], ["Hf", 0.4801, 0.2865, 0.4198], ["Mg", 0.7171, 0.7486, 0.75], ["O", 0.1605, 0.5478, 0.7467], ["O", 0.5457, 0.1765, 0.7859], ["O", 0.2385, 0.566, 0.406], ["Hf", 0.1805, 0.2173, 0.7496], ["O", 0.0355, 0.2299, 0.7971], ["Mg", 0.0593, 0.9532, 0.4267], ["O", 0.8535, 0.2514, 0.5409], ["Hf", 0.2404, 0.0922, 0.3147], ["Hf", 0.5376, 0.5516, 0.5156], ["O", 0.8432, 0.2466, 0.6657], ["Mg", 0.0065, 0.442, 0.528], ["O", 0.7769, 0.966, 0.5107], ["Mg", 0.7663, 0.3264, 0.384], ["O", 0.3433, 0.7549, 0.6619], ["Mg", 0.018, 0.9094, 0.7749], ["O", 0.6188, 0.4288, 0.484], ["O", 0.6452, 0.7576, 0.3599], ["Mg", 0.9534, 0.1483, 0.5515], ["O", 0.7585, 0.712, 0.4814], ["O", 0.2127, 0.0673, 0.7894], ["O", 0.0258, 0.7308, 0.7679], ["O", 0.8882, 0.6716, 0.3394], ["O", 0.9831, 0.5751, 0.671], ["O", 0.6058, 0.1963, 0.4385], ["O", 0.0738, 0.924, 0.344], ["Mg", 0.5252, 0.3734, 0.6664], ["Mg", 0.727, 0.2354, 0.6011], ["O", 0.2469, 0.9519, 0.2654], ["O", 0.9873, 0.8048, 0.5935], ["O", 0.8839, 0.9884, 0.6105], ["O", 0.1352, 0.4676, 0.5967], ["O", 0.3501, 0.8721, 0.7611], ["O", 0.4719, 0.6811, 0.2603], ["Mg", 0.0891, 0.7538, 0.5345], ["O", 0.0222, 0.2643, 0.3634], ["Mg", 0.564, 0.6865, 0.6348], ["O", 0.8052, 0.9829, 0.2903], ["O", 0.6949, 0.6466, 0.268], ["Mg", 0.6812, 0.2547, 0.8473], ["O", 0.4442, 0.504, 0.6693], ["O", 0.1515, 0.1949, 0.5888], ["O", 0.6613, 0.3264, 0.2388], ["Hf", 0.1961, 0.352, 0.4075], ["O", 0.5286, 0.0747, 0.6823], ["Mg", 0.2763, 0.6716, 0.5858], ["O", 0.8415, 0.3792, 0.7879], ["O", 0.374, 0.1512, 0.4912], ["Mg", 0.3476, 0.6972, 0.4663], ["O", 0.9525, 0.8721, 0.2467], ["Mg", 0.5157, 0.4364, 0.8259], ["Hf", 0.8323, 0.8217, 0.3258], ["O", 0.3822, 0.8835, 0.4455], ["O", 0.1619, 0.6231, 0.4979], ["O", 0.6679, 0.3873, 0.6038], ["Mg", 0.5972, 0.8733, 0.2857], ["O", 0.41, 0.3587, 0.564], ["Hf", 0.277, 0.4017, 0.6142], ["O", 0.412, 0.6013, 0.5715], ["O", 0.0221, 0.0386, 0.7105], ["O", 0.228, 0.1747, 0.402], ["O", 0.9157, 0.5635, 0.5468], ["O", 0.1691, 0.3474, 0.688], ["O", 0.2804, 0.8495, 0.5636], ["O", 0.3063, 0.4355, 0.3365], ["Hf", 0.2283, 0.2055, 0.5113], ["Mg", 0.6992, 0.1099, 0.4952], ["Hf", 0.0736, 0.7735, 0.2881], ["O", 0.5577, 0.1031, 0.557], ["O", 0.6885, 0.3934, 0.7067], ["Mg", 0.0274, 0.3983, 0.7951], ["O", 0.1516, 0.1732, 0.2678], ["Hf", 0.3134, 0.6244, 0.3231], ["Mg", 0.8437, 0.092, 0.3646], ["O", 0.7257, 0.0567, 0.7515], ["Hf", 0.8375, 0.5883, 0.6204], ["O", 0.1801, 0.5209, 0.2642], ["O", 0.1585, 0.693, 0.3392], ["O", 0.4169, 0.1252, 0.3586], ["O", 0.7744, 0.15, 0.8692], ["Mg", 0.9953, 0.4652, 0.243], ["O", 0.3425, 0.4011, 0.7843], ["Mg", 0.524, 0.9003, 0.7197], ["Hf", 0.1801, 0.7347, 0.7173], ["O", 0.695, 0.1418, 0.3392], ["Hf", 0.3643, 0.0664, 0.7437], ["O", 0.8448, 0.8913, 0.7995], ["Hf", 0.7387, 0.2072, 0.262], ["O", 0.8871, 0.9449, 0.3975], ["Hf", 0.0866, 0.6338, 0.4188], ["Hf", 0.8292, 0.5589, 0.7516], ["O", 0.3809, 0.3956, 0.4585], ["Mg", 0.0315, 0.4179, 0.6678], ["O", 0.6771, 0.0069, 0.4225], ["Hf", 0.8588, 0.8562, 0.5498], ["Hf", 0.7037, 0.2196, 0.7274], ["O", 0.4472, 0.8404, 0.3368], ["O", 0.0418, 0.7696, 0.4543], ["O", 0.2194, 0.927, 0.6786], ["Mg", 0.8324, 0.017, 0.6876], ["O", 0.5943, 0.3539, 0.8772], ["O", 0.352, 0.2171, 0.6985], ["O", 0.8022, 0.6745, 0.6912], ["O", 0.9342, 0.2525, 0.2388], ["O", 0.6378, 0.8205, 0.6945], ["O", 0.108, 0.2903, 0.4872], ["O", 0.511, 0.6868, 0.4692], ["O", 0.9439, 0.6101, 0.2406], ["Mg", 0.1247, 0.3278, 0.289], ["O", 0.8617, 0.3969, 0.31], ["O", 0.0537, 0.0062, 0.5067], ["Mg", 0.3223, 0.5179, 0.7286], ["Mg", 0.0785, 0.9859, 0.642], ["Hf", 0.7482, 0.4943, 0.2906], ["O", 0.5781, 0.011, 0.2371], ["Mg", 0.8458, 0.0632, 0.8136], ["Mg", 0.9617, 0.0721, 0.2361], ["O", 0.6336, 0.4043, 0.3622], ["O", 0.9062, 0.4682, 0.434], ["Hf", 0.5058, 0.0085, 0.3848], ["Mg", 0.3929, 0.9897, 0.5101], ["O", 0.4068, 0.4934, 0.8814], ["O", 0.6852, 0.5782, 0.7911], ["O", 0.6921, 0.6627, 0.5827], ["Mg", 0.5428, 0.28, 0.5419], ["Hf", 0.6955, 0.8365, 0.4381], ["H", 0.891, 0.803, 0.22], ["H", 0.4838, 0.9938, 0.2309], ["H", 0.5999, 0.6342, 0.2654], ["H", 0.4336, 0.6461, 0.2243], ["H", 0.3334, 0.4471, 0.8526], ["H", 0.3718, 0.4417, 0.9156], ["H", 0.6226, 0.404, 0.9117], ["H", 0.7674, 0.1204, 0.907]]}, "structure_after_r2scan": {"lattice_angstrom": [[10.97, 0.0, 0.0], [-5.485, 9.5, 0.0], [0.0, 0.0, 24.219]], "sites_fractional": [["W", 0.2788, 0.6919, 0.0577], ["S", 0.9461, 0.3589, 0.9933], ["S", 0.9463, 0.3624, 0.1224], ["W", 0.4457, 0.0247, 0.058], ["S", 0.1131, 0.693, 0.9925], ["S", 0.1128, 0.6924, 0.1227], ["W", 0.2786, 0.1911, 0.0587], ["S", 0.946, 0.8589, 0.9928], ["S", 0.946, 0.8577, 0.1219], ["W", 0.4455, 0.5252, 0.0584], ["S", 0.1127, 0.1925, 0.9936], ["S", 0.1118, 0.1913, 0.1235], ["W", 0.6118, 0.8578, 0.0581], ["S", 0.2781, 0.5243, 0.9936], ["S", 0.2792, 0.5261, 0.1232], ["W", 0.6125, 0.3583, 0.058], ["S", 0.2798, 0.0262, 0.9931], ["S", 0.2795, 0.0246, 0.1232], ["W", 0.7785, 0.6918, 0.0575], ["S", 0.4443, 0.3575, 0.9941], ["S", 0.4463, 0.3586, 0.1233], ["W", 0.946, 0.0253, 0.0579], ["S", 0.6113, 0.6915, 0.993], ["S", 0.6128, 0.6919, 0.1229], ["W", 0.7794, 0.1924, 0.0584], ["S", 0.4459, 0.8583, 0.9929], ["S", 0.4447, 0.8572, 0.1226], ["W", 0.946, 0.5271, 0.0574], ["S", 0.6129, 0.1915, 0.9934], ["S", 0.6124, 0.1918, 0.1227], ["W", 0.1133, 0.859, 0.0577], ["S", 0.7787, 0.5257, 0.9929], ["S", 0.7786, 0.5254, 0.1224], ["W", 0.1123, 0.3588, 0.0586], ["S", 0.779, 0.0251, 0.9938], ["S", 0.7791, 0.0245, 0.1232], ["Mg", 0.7843, 0.5444, 0.4812], ["Mg", 0.3509, 0.9455, 0.6296], ["Hf", 0.4416, 0.2728, 0.4205], ["Mg", 0.7018, 0.7462, 0.7547], ["O", 0.1693, 0.5624, 0.7608], ["O", 0.5295, 0.2062, 0.7817], ["O", 0.2038, 0.5585, 0.4024], ["Hf", 0.1519, 0.2081, 0.749], ["O", 0.0107, 0.225, 0.7974], ["Mg", 0.0272, 0.9434, 0.429], ["O", 0.8205, 0.2325, 0.5399], ["Hf", 0.2057, 0.0825, 0.3158], ["Hf", 0.5035, 0.538, 0.5171], ["O", 0.8154, 0.2411, 0.6609], ["Mg", 0.9883, 0.4182, 0.5255], ["O", 0.7371, 0.9437, 0.5158], ["Mg", 0.7274, 0.3146, 0.3848], ["O", 0.3291, 0.7587, 0.6667], ["Mg", 0.9988, 0.9066, 0.7871], ["O", 0.5808, 0.4118, 0.4845], ["O", 0.6085, 0.7322, 0.3657], ["Mg", 0.9066, 0.1208, 0.5582], ["O", 0.7212, 0.6933, 0.4855], ["O", 0.1932, 0.0664, 0.7922], ["O", 0.0165, 0.7329, 0.7763], ["O", 0.8554, 0.6599, 0.3393], ["O", 0.9746, 0.5738, 0.6791], ["O", 0.5677, 0.1821, 0.4388], ["O", 0.04, 0.9145, 0.3452], ["Mg", 0.4984, 0.3624, 0.6663], ["Mg", 0.6924, 0.2244, 0.5976], ["O", 0.2129, 0.9435, 0.2653], ["O", 0.956, 0.7782, 0.5922], ["O", 0.8507, 0.9606, 0.6147], ["O", 0.1175, 0.4717, 0.597], ["O", 0.3426, 0.8845, 0.7657], ["O", 0.439, 0.6743, 0.2564], ["Mg", 0.0573, 0.7248, 0.5366], ["O", 0.9908, 0.2517, 0.3605], ["Mg", 0.5472, 0.6803, 0.6385], ["O", 0.7647, 0.9661, 0.2937], ["O", 0.6592, 0.6355, 0.2684], ["Mg", 0.6676, 0.2592, 0.8434], ["O", 0.425, 0.4976, 0.673], ["O", 0.1079, 0.2111, 0.5851], ["O", 0.6318, 0.3204, 0.238], ["Hf", 0.1661, 0.3473, 0.404], ["O", 0.5047, 0.0783, 0.6817], ["Mg", 0.2643, 0.672, 0.5921], ["O", 0.8273, 0.3796, 0.7844], ["O", 0.3295, 0.1382, 0.4918], ["Mg", 0.3097, 0.685, 0.4643], ["O", 0.9115, 0.8599, 0.2484], ["Mg", 0.5024, 0.4168, 0.8209], ["Hf", 0.7929, 0.8066, 0.33], ["O", 0.3431, 0.8712, 0.4445], ["O", 0.1223, 0.6068, 0.4938], ["O", 0.6258, 0.3659, 0.6013], ["Mg", 0.5607, 0.8666, 0.2804], ["O", 0.3729, 0.3474, 0.5645], ["Hf", 0.2522, 0.3995, 0.6173], ["O", 0.3944, 0.5979, 0.577], ["O", 0.9916, 0.024, 0.7158], ["O", 0.1985, 0.1706, 0.3996], ["O", 0.8816, 0.5334, 0.552], ["O", 0.144, 0.3513, 0.6916], ["O", 0.2504, 0.8331, 0.5652], ["O", 0.2762, 0.4313, 0.3328], ["Hf", 0.1885, 0.2059, 0.5117], ["Mg", 0.6612, 0.0924, 0.4962], ["Hf", 0.0379, 0.7664, 0.2869], ["O", 0.5189, 0.0871, 0.5559], ["O", 0.6923, 0.4163, 0.6964], ["Mg", 0.0157, 0.3996, 0.7955], ["O", 0.1165, 0.1606, 0.2671], ["Hf", 0.2791, 0.6178, 0.3206], ["Mg", 0.8095, 0.08, 0.3672], ["O", 0.7043, 0.0633, 0.7505], ["Hf", 0.8006, 0.5643, 0.6225], ["O", 0.1491, 0.5124, 0.2597], ["O", 0.1229, 0.683, 0.3366], ["O", 0.3808, 0.1106, 0.359], ["O", 0.7459, 0.1456, 0.8683], ["Mg", 0.9618, 0.4589, 0.2452], ["O", 0.3193, 0.3838, 0.7875], ["Mg", 0.5043, 0.8998, 0.7205], ["Hf", 0.1712, 0.7317, 0.7256], ["O", 0.6612, 0.1311, 0.3404], ["Hf", 0.3409, 0.0667, 0.7445], ["O", 0.8212, 0.8874, 0.807], ["Hf", 0.7063, 0.2005, 0.2638], ["O", 0.8515, 0.9307, 0.4008], ["Hf", 0.048, 0.6249, 0.4169], ["Hf", 0.8297, 0.5666, 0.7509], ["O", 0.3479, 0.3883, 0.4581], ["Mg", 0.0025, 0.4099, 0.6635], ["O", 0.641, 0.9909, 0.4243], ["Hf", 0.8345, 0.8402, 0.5507], ["Hf", 0.683, 0.2242, 0.7235], ["O", 0.4186, 0.8318, 0.3351], ["O", 0.0058, 0.7583, 0.4575], ["O", 0.1914, 0.9141, 0.6843], ["Mg", 0.8073, 0.0085, 0.6893], ["O", 0.5909, 0.36, 0.8793], ["O", 0.3222, 0.2109, 0.6973], ["O", 0.8218, 0.7043, 0.6931], ["O", 0.8968, 0.2372, 0.2379], ["O", 0.6179, 0.8143, 0.6995], ["O", 0.0779, 0.2969, 0.4825], ["O", 0.4736, 0.6758, 0.4736], ["O", 0.9118, 0.6035, 0.2384], ["Mg", 0.0961, 0.32, 0.2861], ["O", 0.8277, 0.3883, 0.3105], ["O", 0.0166, 0.0036, 0.5082], ["Mg", 0.3097, 0.512, 0.7345], ["Mg", 0.9981, 0.8933, 0.6612], ["Hf", 0.7113, 0.484, 0.2917], ["O", 0.545, 0.0087, 0.2345], ["Mg", 0.821, 0.0615, 0.8141], ["Mg", 0.9225, 0.0567, 0.2415], ["O", 0.5945, 0.3893, 0.361], ["O", 0.8684, 0.4594, 0.4322], ["Hf", 0.4714, 0.9962, 0.3851], ["Mg", 0.3497, 0.975, 0.5096], ["O", 0.4288, 0.5224, 0.8733], ["O", 0.6704, 0.5684, 0.7868], ["O", 0.668, 0.6403, 0.5879], ["Mg", 0.4982, 0.2609, 0.5415], ["Hf", 0.6595, 0.8209, 0.4422], ["H", 0.8449, 0.7858, 0.2245], ["H", 0.4487, 0.9899, 0.2332], ["H", 0.5639, 0.6216, 0.2651], ["H", 0.3904, 0.6287, 0.223], ["H", 0.3505, 0.4692, 0.846], ["H", 0.3919, 0.4857, 0.9095], ["H", 0.6382, 0.4307, 0.9071], ["H", 0.7339, 0.113, 0.9058]]}, "definitions": "The barrier for holes is the channel's valence edge less the insulator's, and that for electrons is the insulator's conduction edge less the channel's. By our own rule, the glass's valence edge passes over one filled level for every 20 anions, which in oxides usually puts it 0.2 to 0.7 eV under the highest, and with nitrogen can put it further. Its conduction edge passes over up to as many empty levels that are spread over fewer than ten atoms.", "run_times": ["r²SCAN and HSE06 on the channel in our DFT code, 2 runs (3 to 12 atoms): 22 to 28 s each on 16 vCPUs (AMD EPYC, Intel Xeon).", "melt, quench and vibrations of the glass with PET-MAD, 6 runs (113 atoms): 3,678 to 3,972 s each on 4 vCPUs (AMD EPYC).", "r²SCAN relaxation of the glass in our DFT code, 6 runs (113 atoms): 161 to 482 s each on 16 vCPUs (AMD EPYC, Intel Xeon).", "levels of the glass in our DFT code, once with HSE06 and twice with dielectric-dependent PBE0, 6 runs (113 atoms): 420 to 601 s each on 16 vCPUs (AMD EPYC).", "melt and quench of the film with PET-MAD, 16 runs (137 atoms): 1,039 to 3,076 s each on 4 vCPUs (AMD EPYC, Intel Xeon).", "relaxation of the sheet on the film with PET-MAD and D3, 16 runs (173 atoms): 368 to 714 s each on 4 vCPUs (AMD EPYC).", "r²SCAN+rVV10 relaxation of the stack in our DFT code, 16 runs (173 atoms): 63 to 278 s each on 16 vCPUs (AMD EPYC, Intel Xeon)."]}